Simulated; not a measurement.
{"formula": "Bi4Te3Se3", "space_group": "Cm", "property": "large polarons", "method": {"name": "r²SCAN+rVV10, by Fröhlich's model and Feynman's solution of it, from the band masses, the Born charges and the vibrations at Γ, with the response to a field in r²SCAN", "program": "dft", "known_error": "In our tests on six simple semiconductors and halides, the electrons' coupling lay within 20% of the value that follows from measurements in five (listed by Devreese, arXiv:cond-mat/0004497) and was half of it in CuCl (whose measured phonon we took from memory), and holes, edges of d or f bands and compounds of Pb, Bi or Po weren't tested."}, "notes": ["Spin–orbit coupling is left out. Where an edge is made of the levels of Bi or Te or Se, other than s levels, it can change that carrier's mass severalfold, and the other values change with the mass.", "Masses are in electron masses, at the polar phonons' energy from each band edge, and α is the Fröhlich coupling. The model leaves out short-range forces, which can trap a carrier whatever its α.", "The remaining notes are on the crystal's structure and ground state.", "The ground state's two gaps alone don't show whether spin–orbit coupling has inverted the bands.", "Without spin–orbit coupling, the gap in r²SCAN+rVV10 of a compound of Pb, Bi or Po can be far wider than the real one, as it is in PbTe and Bi₂Te₃.", "With spin–orbit coupling a gap in r²SCAN+rVV10 is usually too narrow, unless the bands are inverted, so it needn't be nearer the real one than the gap without."], "caution": "Some of these results are doubtful; see the notes after them.", "values": {"electron_frohlich_coupling": 0.365, "electron_polaron_binding_meV": 6.1, "electron_polaron_mass_m_e": 0.14, "hole_frohlich_coupling": 0.443, "hole_polaron_binding_meV": 7.5, "hole_polaron_mass_m_e": 0.22, "mean_longitudinal_polar_phonon_meV": 17}, "structure": {"cell": {"a": 20.549, "b": 4.264, "c": 7.378, "beta": 96.98}, "sites": [["Bi", "2a", 0, 0, 0], ["Bi", "2a", 0.1828, 0, 0.3901], ["Bi", "2a", 0.4979, 0, 0.4997], ["Bi", "2a", 0.6821, 0, 0.8997], ["Te", "2a", 0.4124, 0, 0.8071], ["Te", "2a", 0.7687, 0, 0.5904], ["Te", "2a", 0.9117, 0, 0.3011], ["Se", "2a", 0.092, 0, 0.6976], ["Se", "2a", 0.2568, 0, 0.0873], ["Se", "2a", 0.5904, 0, 0.1982]], "relaxed_in": "r²SCAN+rVV10", "starting_structure": "a calculated one from the Alexandria database"}, "ground_state": {"method": "r²SCAN+rVV10", "program": "dft", "energy_above_hull_meV_per_atom": 1, "magnetic_order": "none"}, "notes_on_the_results": {"notes": ["ε∞ is 19.04 and ε₀ is 61.0, and 1/ε∞ − 1/ε₀, as a mean over directions, is 0.0342. The longitudinal polar modes that screen most lie between 13 and 20 meV.", "Electrons, at Γ: the conductivity mass is 0.13, and α uses ⟨√m⟩² = 0.14. Summed over the polar modes, α is 0.37, and with a mean phonon of 17 meV the length √(ħ/2mω) is 40.4 Å. The polaron is bound by 6.1 meV, and its mass is 0.14.", "Holes, at Γ: the conductivity mass is 0.20, and α uses ⟨√m⟩² = 0.20. Summed over the polar modes, α is 0.44, and with a mean phonon of 17 meV the length √(ħ/2mω) is 33.4 Å. The polaron is bound by 7.5 meV, and its mass is 0.22.", "With so narrow a calculated gap, ε∞ and a light band's mass can be far off, and the polarons' values with them.", "Spin–orbit coupling more than halves the gap in r²SCAN+rVV10, so these values, which leave it out, may be far off."]}, "run_times": {"this_property": ["r²SCAN+rVV10 finite-difference Γ-point phonons with their ground state (10 atoms, 135 k-points): 4.3 min on 16 vCPUs (AMD EPYC).", "r²SCAN DFPT permittivity and Born charges with their ground state (10 atoms, 135 k-points, further k-points of its own for the field's response): 2.7 min on 16 vCPUs (AMD EPYC).", "r²SCAN+rVV10 single point with band energies, 3 runs (10 atoms, 100 k-points): from 10 s (bands at 26 k-points) to 23 s (bands at 105 k-points) on 16 vCPUs (AMD EPYC), summing to 45 s.", "Together these used 2.1 vCPU-hours."]}}